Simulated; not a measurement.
{"formula": "BaCuMgTe3", "space_group": "Cmcm", "property": "orbital make-up of the electronic states", "method": {"name": "r²SCAN+rVV10, with Löwdin's projections of the states", "program": "our DFT code", "known_error": "In our tests on 61 crystals, our DFT code and VASP agreed within 0.05 eV on a centre and 1 point on a share nine times in ten, but another choice of orbitals often changes a share by 10 to 60% of itself, and typically moves a centre by 0.1 eV, or by 0.3 for an early metal's d and 0.7 for a metal's p."}, "notes": ["Our DFT code projects the states on free atoms' orbitals, made orthogonal by Löwdin's method, and our own script averages over energy, so counts and shares are approximate.", "A shell's centre is the mean energy of the middle 80% of its filled states, over all its element's atoms, and its marks are the means around their 10% and 90% points. Its count includes its share of the bonds, so a formally empty shell has one too.", "Energies are from the Fermi level, and states are counted down to −12 eV, or −17 for Ba 5p, Te 5s and Te 5p. A shell may have gaps between its marks, so its centre is a mean and needn't be a level. Weight in a distant band can pull a mark far out, and the centre too.", "Densities of states are of both spins, and are converged to about 5%, except beside narrow peaks and in dips. Those at the Fermi level are averaged over about 0.1 eV, so beside a steep edge they take in its tail.", "The rest of the states lies in shells that aren't named, such as most elements' outer s, or in no orbital, as between the atoms. Most metals' empty p shells aren't projected on, so their neighbours' counts and shares take in part of that weight.", "The empty d shell of Ba is projected on for the shares, and not for the counts.", "The d shell of Ba is wide enough to take in part of the neighbours' states, so its weight at the Fermi level can be too high.", "These states are calculated without spin–orbit coupling, which would split Ba 5p and Te 5p."], "structure": {"cell": {"a": 4.405, "b": 13.838, "c": 11.382}, "sites": [["Ba", "4c", 0, 0.2469, 0.25], ["Cu", "4c", 0, 0.5431, 0.25], ["Mg", "4a", 0, 0, 0], ["Te", "4c", 0, 0.9457, 0.25], ["Te", "8f", 0, 0.3615, 0.5517]], "relaxed_in": "r²SCAN+rVV10", "starting_structure": "a calculated one from the Alexandria database"}, "values": {"filled_shells": {"Ba 5p": {"electrons_per_atom": 6.0, "centre_eV": -13.17, "lower_mark_eV": -13.4, "upper_mark_eV": -12.4}, "Cu 3d": {"electrons_per_atom": 9.8, "centre_eV": -2.37, "lower_mark_eV": -3.3, "upper_mark_eV": -1.0}, "Te 5s": {"electrons_per_atom": 1.9, "centre_eV": -10.58, "lower_mark_eV": -11.5, "upper_mark_eV": -8.6}, "Te 5p": {"electrons_per_atom": 5.1, "centre_eV": -2.12, "lower_mark_eV": -4.1, "upper_mark_eV": -0.5}}, "states_at_the_fermi_level_per_eV_per_atom": 0.5, "mean_states_per_eV_per_atom_in_ranges_from_the_fermi_level": {"−1.5 to 0 eV": 0.94, "−0.3 to 0 eV": 0.64, "0 to 0.3 eV": 0.4, "0 to 1.5 eV": 0.11}, "shares_at_the_fermi_level_percent": {"Te 5p": 75, "Cu 3d": 17, "Ba 5d": 4, "Te 5s": 1, "the rest": 4}, "states_at_the_fermi_level_per_eV_per_atom_of_its_element": {"Ba 5d": 0.12, "Cu 3d": 0.5, "Te 5s": 0.005, "Te 5p": 0.76}}, "ground_state": {"method": "r²SCAN+rVV10", "program": "our DFT code", "energy_above_hull_meV_per_atom": 69, "magnetic_order": "none"}, "notes_on_the_results": {"notes": ["Within 1.5 eV of the Fermi level the density of states, per eV and atom and averaged over about 0.1 eV, is highest (1.12) at −1.35 eV. Within 1.5 eV of the Fermi level it is lowest (0.000) at +1.30 eV."]}, "run_times": {"this_property": ["Our DFT code, r²SCAN+rVV10 single point with density of states, 2 runs (12 atoms, 243 k-points, 1,536-point k-mesh for the density of states): 42 to 98 s each on 16 vCPUs.", "Of these, the runs added for the analysis of the shells (methods run: r²SCAN+rVV10) used 11 vCPU-minutes.", "Of these, the runs added for the analysis of the Fermi level (methods run: r²SCAN+rVV10) used 26 vCPU-minutes.", "A calculation may also rest on runs that weren't added for it."]}}